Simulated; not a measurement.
{"formula": "Rb3Ce2ScTe6", "space_group": "C2/m", "property": "altermagnetism and spin splitting", "method": {"name": "r²SCAN+rVV10", "program": "dft", "known_error": "Its classing of a given order agreed with a second analysis for all 137 antiferromagnets in our tests, so it is as sure as the calculated order and structure."}, "notes": ["The values leave out spin–orbit coupling.", "The remaining notes are on the crystal's structure and ground state.", "r²SCAN leaves the 4f electron of trivalent Ce at the Fermi level, which can make an insulator a metal. A partly filled 4f shell has several states in r²SCAN, and a calculation can end in one that is up to 0.1 eV per atom above the lowest.", "r²SCAN+rVV10 can choose the wrong magnetic order, or give one to a crystal that really has none."], "caution": "The crystal's structure or ground state is in some doubt; see the notes after the results.", "structure": {"cell": {"a": 7.887, "b": 13.661, "c": 8.81, "beta": 107.42}, "sites": [["Rb", "2a", 0, 0, 0], ["Rb", "4g", 0, 0.3272, 0], ["Ce", "4h", 0, 0.1659, 0.5], ["Sc", "2d", 0, 0.5, 0.5], ["Te", "4i", 0.2548, 0, 0.7038], ["Te", "8j", 0.2237, 0.3431, 0.7011]], "relaxed_in": "r²SCAN+rVV10", "starting_structure": "a calculated one from the Alexandria database"}, "values": {"is_altermagnet": false, "largest_spin_moment_within_a_sphere_μB": 1.05}, "ground_state": {"method": "r²SCAN+rVV10", "program": "dft", "energy_above_hull_meV_per_atom": 15, "magnetic_order": "antiferromagnetic"}, "notes_on_the_results": {"notes": ["In the calculated order, spins are opposed in all of the Ce–Ce pairs at 4.53 Å and in all at 4.56 Å. The real crystal's pattern can be another.", "It isn't an altermagnet, since an inversion takes one spin's atoms to the other's, which makes the two spins' bands the same at every k-point. None of the orders that were searched is one.", "The remaining notes are on the crystal's structure and ground state.", "Beside the open 4f shell of trivalent Ce, the gap in r²SCAN+rVV10 usually opens at the 4f levels, and one of this size was typically a third of HSE06's in our tests."]}}